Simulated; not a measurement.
{"formula": "TaNbSn4", "space_group": "I4/mcm", "property": "electric field gradients and quadrupole couplings", "method": {"name": "r²SCAN", "program": "dft", "known_error": "In our tests on 74 crystals, none a known magnet or with a U, 83 quadrupole couplings lay typically 10% from the measured ones, but small ones can be far off, and in four salts with nearly degenerate d orbitals Fe's Mössbauer splittings were mostly 1.6 to 3 times too large."}, "notes": ["The gradients are for atoms at rest. Vzz is the tensor's principal value of largest size. A coupling is the size of eQVzz/h, for the isotope's tabulated quadrupole moment Q (Stone, IAEA, INDC(NDS)-0833, 2021).", "Spin–orbit coupling is left out, which can move the gradients at and beside Ta and Sn. In our tests it moved some heavy elements' by next to nothing, and Bi's in Bi₂Se₃ by over half.", "The gradients are those of the magnetic state, whose order, uneven filling of the orbitals or slight distortion can give a site a gradient or an asymmetry that the structure's symmetry forbids. Where it makes a site's atoms differ, the largest is given. An NQR line leaves out the hyperfine field of that order, which would split it.", "The remaining notes are on the crystal's structure and ground state.", "r²SCAN puts grey tin, the reference for Sn, about 0.1 eV per atom too far below white tin, the metal (against the real difference in Mehl et al., arXiv:2010.07168). So a metal's formation energy can be about 0.1 eV too high for each Sn atom, as our fit to measured intermetallics also finds, with a wide scatter. That changes its energy above the hull only where elemental Sn is a competing phase."], "caution": "Some of these results are doubtful; see the notes after them.", "values": {"sites": {"Ta": {"Vzz_1e21_V_per_m2": -30.6, "asymmetry": 0.0, "isotope": "181Ta", "quadrupole_coupling_size_MHz": 2345, "highest_NQR_line_MHz": 503}, "Nb": {"Vzz_1e21_V_per_m2": -8.43, "asymmetry": 0.0, "Vzz_axis": "along c (towards a neighbouring Ta)", "isotope": "93Nb", "quadrupole_coupling_size_MHz": 65.3, "highest_NQR_line_MHz": 10.9}, "Sn": {"Vzz_1e21_V_per_m2": -20.0, "asymmetry": 0.2}}}, "structure": {"cell": {"a": 6.903, "c": 11.412}, "sites": [["Ta", "4c", 0, 0, 0], ["Nb", "4a", 0, 0, 0.25], ["Sn", "16l", 0.1549, 0.6549, 0.1301]], "relaxed_in": "r²SCAN", "starting_structure": "a calculated one from the Alexandria database"}, "ground_state": {"method": "r²SCAN", "program": "dft", "energy_above_hull_meV_per_atom": 98, "magnetic_order": "ferromagnetic"}, "notes_on_the_results": {"notes": ["By Löwdin's projections, Nb's d orbitals hold 4.51 electrons, and dxy + dx²−y² − (dxz + dyz)/2 − dz² is −0.15, with z along the axis of Vzz. These counts move charge from anions to cations, so they compare only between sites with like neighbours, and to about 0.03 electron. A positive imbalance makes Vzz more positive, but uneven p orbitals, which aren't counted, often outweigh it.", "At Ta and Sn, a coarser mesh of k-points may change the gradient by up to a quarter, or by 0.04 × 10²¹ V/m² where it is small.", "The remaining notes are on the crystal's structure and ground state.", "DFT often gives a metal weak moments that the real one lacks, so this one's may not be real."]}, "run_times": {"this_property": ["r²SCAN single point with electric field gradients, 2 runs (12 atoms, spin-polarised): 18 s (7×7×7 k-mesh) and 60 s (9×9×9 k-mesh) on 16 vCPUs.", "r²SCAN single point (12 atoms, 8×8×8 k-mesh, spin-polarised): 26 s on 16 vCPUs (AMD EPYC).", "Together these used 28 vCPU-minutes."]}}